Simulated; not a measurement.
{"material": "amorphous Al₇₆Zr₁₈Si₆ oxide", "nominal_atomic_percent": {"Al": 29.01, "O": 61.83, "Si": 2.29, "Zr": 6.87}, "how_its_cells_were_made": "The learned potential PET-MAD-S 1.6 cooled 6 melts of about 99 atoms (starting temperature 2900 to 3300 K) at 65 to 73 K/ps, with its pressure corrected to DFT's, to 45% of their starting temperature, and then to 300 K in a few ps. VASP, in r²SCAN+rVV10 without spin, then relaxed each glass's atoms and volume at 0 K. Springs kept the hot anions from pairing. So fast a quench leaves more disorder than a real glass has, and the composition may really crystallise or unmix.", "cell": "Number 3 of 6. One cell's values scatter about the glass's.", "atoms_in_the_cell": {"Al": 28, "O": 60, "Si": 3, "Zr": 6}, "structure": {"method": "A learned potential's quench, last relaxed in r²SCAN+rVV10 by our DFT code.", "cubic_cell_side_angstrom": 10.314, "positions_angstrom": {"Al": [[9.81, 5.73, 8.68], [1.21, 1.53, 0.36], [9.4, 8.73, 9.36], [9.14, 5.96, 5.82], [10.0, 8.9, 6.27], [4.02, 6.89, 0.57], [6.19, 3.18, 4.18], [1.96, 9.2, 0.6], [1.53, 4.49, 0.02], [10.16, 1.16, 7.88], [4.61, 7.32, 5.76], [9.1, 5.27, 1.3], [3.77, 2.46, 4.79], [3.66, 4.6, 2.45], [0.55, 7.55, 2.68], [4.54, 4.65, 6.81], [2.99, 1.48, 8.74], [1.82, 6.51, 5.35], [2.34, 10.3, 6.56], [3.91, 8.01, 3.1], [5.34, 0.39, 3.0], [8.75, 2.45, 3.04], [5.76, 1.3, 10.1], [7.61, 0.57, 5.56], [8.48, 1.37, 0.17], [4.32, 4.0, 9.62], [9.41, 2.76, 5.68], [9.19, 9.62, 1.69]], "O": [[0.29, 2.99, 7.08], [8.91, 1.35, 6.62], [0.2, 9.26, 0.46], [10.02, 1.58, 9.66], [10.29, 2.24, 4.16], [6.29, 0.54, 6.66], [7.82, 7.73, 9.21], [5.39, 4.7, 8.41], [3.64, 6.33, 2.23], [1.99, 2.87, 9.82], [5.79, 0.38, 1.29], [8.49, 5.71, 7.52], [0.23, 7.12, 6.16], [2.07, 8.52, 2.28], [1.38, 1.18, 2.05], [2.47, 0.37, 10.13], [1.64, 4.71, 5.63], [5.72, 5.99, 6.29], [4.89, 4.1, 1.02], [0.18, 7.3, 8.97], [1.13, 5.14, 8.15], [1.58, 1.02, 7.75], [8.25, 9.92, 10.28], [7.16, 2.28, 9.98], [7.76, 2.37, 4.71], [3.88, 0.38, 7.51], [5.52, 4.67, 3.26], [4.87, 8.23, 1.52], [6.77, 10.31, 4.0], [5.33, 8.36, 7.13], [8.42, 9.23, 5.55], [3.81, 9.86, 3.35], [7.1, 3.04, 2.46], [3.09, 3.49, 7.43], [5.44, 7.8, 4.22], [4.44, 2.24, 9.45], [2.95, 3.64, 3.77], [1.0, 6.24, 3.78], [10.02, 4.77, 10.15], [3.1, 7.57, 4.73], [5.39, 7.02, 9.73], [3.32, 6.18, 6.78], [9.83, 9.63, 7.89], [9.48, 4.43, 5.14], [5.04, 3.43, 5.63], [3.11, 5.38, 9.87], [8.16, 6.69, 4.64], [2.78, 7.91, 10.09], [5.74, 10.05, 9.14], [9.54, 3.93, 2.36], [9.83, 6.78, 1.58], [8.91, 1.11, 1.89], [0.97, 9.77, 5.46], [1.89, 4.39, 1.75], [7.34, 5.32, 1.12], [4.99, 1.97, 3.63], [2.71, 1.15, 5.17], [10.11, 9.12, 3.15], [7.73, 8.56, 1.98], [2.34, 8.64, 7.27]], "Si": [[6.32, 4.32, 1.85], [5.34, 9.97, 7.55], [1.57, 3.97, 7.08]], "Zr": [[7.37, 8.29, 3.97], [2.17, 7.12, 8.34], [1.72, 0.04, 3.6], [6.49, 6.5, 8.12], [0.88, 4.13, 3.61], [6.45, 8.71, 0.36]]}}, "density": {"method": "The volume that VASP's r²SCAN+rVV10 gave after the learned potential's quench.", "known_error": "It was 4% from the measured density (root mean square) in 45 oxide glasses and dense films.", "g_per_cm3": 3.55}, "thermal_conductivity": {"method": "Calculated by the harmonic theory of Allen and Feldman, in r²SCAN+rVV10 without spin, by our plane-wave PAW DFT code. That relaxed the cell's atoms again at its volume, to 0.003 eV/Å, and found its force constants by perturbation theory, at 500 eV and Γ. They were interpolated to 4×4×4 wavevectors, with the long-ranged forces of the Born charges. A mode's diffusivity sums its couplings to the others by the heat flux, and we gave that sum's delta function a Gaussian's standard deviation of 1.5 meV, which is four spacings of the lower half of the modes. The modes have Bose–Einstein statistics, and the structure is frozen at every temperature. Anharmonicity, the long free paths of sound waves, any electrons' heat and a film's interfaces are left out.", "known_error": "It usually reads low, and it failed its check on films. For about 55 bulk oxide glasses at room temperature, it gave a median 0.8 of the measured value, and 0.65 to 1.1 for eight in ten. About a quarter of those were measured as diffusivities, which we multiplied by our own heat capacities. For 19 oxide and nitride films the median was 0.8 too, but that range was 0.5 to 1.6, and it predicted the changes between one laboratory's films no better than assuming none. In–Zn and In–Ga–Zn oxides read 0.45 to 0.75, and no oxide of Hf or Zr could be checked. Other temperatures are nearly unchecked, and the cold values can be much lower still, as Si₃N₄'s was at 100 K.", "at_300_k_w_per_m_k": 1.26, "along_x_y_and_z_at_300_k_w_per_m_k": [1.33, 1.15, 1.29], "by_temperature_w_per_m_k": {"100 K": 0.501, "150 K": 0.779, "200 K": 0.99, "250 K": 1.14, "300 K": 1.26, "400 K": 1.4, "500 K": 1.49, "600 K": 1.54}}, "dielectric_response": {"method": "Perturbation theory in r²SCAN+rVV10 by our DFT code, on a shifted 2×2×2 mesh, with the ions' part from the harmonic modes at Γ. One soft mode can dominate that part in a cell.", "known_error": "These weren't themselves checked against measurements. In 356 oxide cells both constants were a median 2% above those of a method in VASP, whose static constant erred by about 25% against measured oxides. That one was 1.6 to 1.8 times too high for five of nine films with much La or Zr, and only 0.4 to 0.6 of the four highest measured constants, those of Nb₂O₅, SrTa₂O₆, LaLuO₃ and a bismuth borate.", "electronic_dielectric_constant": 3.08, "static_dielectric_constant": 9.52, "mean_born_charges_e": {"Al": 2.85, "O": -1.94, "Si": 3.23, "Zr": 4.46}}, "run_times": ["r²SCAN+rVV10 relaxation, perturbation theory with a field and Allen–Feldman sums in our DFT code (97 atoms): 424 s on 16 vCPUs (AMD EPYC)."]}